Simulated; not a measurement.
{"formula": "HgV4Cl8", "space_group": "C2/m", "property": "relaxed structure and formation energy", "method": {"name": "r²SCAN+U (U = 1 eV on V)", "program": "dft", "known_error": "On oxides and halides with a U in our tests, it missed measured formation enthalpies by 0.03 eV per atom and volumes by 1% on average. Its competing phases and elements may have used any of our builds. Put on one zero, their energies agreed within 0.13 meV per atom in nine of ten, but about one magnetic run in fifty ended in another state."}, "notes": ["A learned potential took the relaxation's first steps, and DFT finished it. No distortion of lower symmetry was looked for, except any that an order of spins or orbitals brings, so the crystal may be unstable against one.", "The values with spin–orbit coupling rest on a further run, with no atom moved and the spins started along c. All the others leave it out.", "The hull is built from a list of measured and predicted phases of these elements, in the same method. Most of those were relaxed by a learned potential and then loosely by DFT, which in a few left the potential's cell as it was.", "The energies of the metals with a U, and of O₂, F₂ and Cl₂, each have a shift that is fitted to measured formation enthalpies.", "A label such as V1 counts that element's sites, in the structure's order.", "The formation energy is relative to solid Hg, V's fitted energy and Cl₂'s fitted energy.", "Our list of phases has no other structure of this formula, so none was compared.", "Its gap is called direct or indirect in the zone of the magnetic cell, which is twice as large as the crystal's primitive cell and folds its bands.", "In our tests on five chlorides and bromides, the gap in r²SCAN with a U was up to 1.5 eV too narrow.", "r²SCAN+U can choose the wrong magnetic order, or give one to a crystal that really has none."], "caution": "Some of these results are doubtful; see the notes after them.", "structure": {"cell": {"a": 17.772, "b": 3.638, "c": 12.258, "beta": 131.07}, "sites": [["Hg", "2a", 0, 0, 0], ["V", "4i", 0.1479, 0, 0.4703], ["V", "4i", 0.3358, 0, 0.1731], ["Cl", "4i", 0.0393, 0, 0.7348], ["Cl", "4i", 0.2917, 0, 0.9313], ["Cl", "4i", 0.3349, 0, 0.6529], ["Cl", "4i", 0.3648, 0, 0.4038]], "relaxed_in": "r²SCAN+U (U = 1 eV on V)", "before_relaxation": {"source": "a calculated one from the Alexandria database", "space_group": "C2/m", "cell": {"a": 17.757, "b": 3.687, "c": 12.317, "beta": 131.84}, "sites": [["Hg", "2a", 0, 0, 0], ["V", "4i", 0.1475, 0, 0.4729], ["V", "4i", 0.3361, 0, 0.1763], ["Cl", "4i", 0.0406, 0, 0.7325], ["Cl", "4i", 0.29, 0, 0.9341], ["Cl", "4i", 0.336, 0, 0.647], ["Cl", "4i", 0.3621, 0, 0.4023]]}}, "values": {"formation_energy_eV_per_atom": -1.45, "energy_above_hull_meV_per_atom": 41, "band_gap_eV": 2.6, "gap_is_direct": false, "least_direct_gap_eV": 2.65, "density_g_per_cm3": 3.82, "volume_Å3_per_atom": 22.98, "magnetic_order": "antiferromagnetic", "kind_of_order_is_decided_in_this_method": true, "net_moment_μB_per_formula_unit": 0.0, "formation_energy_with_spin_orbit_eV_per_atom": -1.443, "band_gap_with_spin_orbit_eV": 2.61, "dimensions_of_bonding": 3, "is_polar": false, "nearest_neighbours_Å": {"V–Cl": 2.49, "Hg–Hg": 3.64}, "neighbours": {"Hg": "2 Hg at 3.64 Å (180° apart)", "V1 and V2": "6 Cl at 2.49 to 2.53 Å [VCl₆ octahedron, angles 85 to 94°]", "Cl1, Cl2, Cl3 and Cl4": "3 V at 2.49 to 2.53 Å"}, "shortest_distances_of_other_pairs_Å": {"V–V": 3.64}, "lowest_mixture_of_other_formulas": [{"formula": "VCl2", "space_group": "P-3m1", "share_of_atoms": 0.923, "formation_energy_eV_per_atom": -1.615, "structure_is_from": "the Materials Project"}, {"formula": "Hg", "share_of_atoms": 0.077}], "energy_above_that_mixture_meV_per_atom": 41}, "notes_on_the_results": {"notes": ["Through its 6 Cl, each V shares edges with 4 V, and corners with 4 V (V–Cl–V 130 to 131°). That count leaves out Hg.", "In its magnetic order, a distortion strains the crystal by up to 0.3% and shifts atoms by up to 0.02 Å, which is averaged out in the structure that is given.", "Occupations of the d shells' natural orbitals, out of 1 for each spin, with U = 1 eV on V: V1, majority 0.99 × 2, 0.98, 0.16, 0.15 and minority 0.13, 0.12, 0.03 × 3; V2, majority 0.99 × 2, 0.98, 0.16, 0.15 and minority 0.13, 0.12, 0.03 × 3."]}, "run_times": {"relaxation_and_ground_state": ["The learned potential PET-OMat, first guess at the structure, which DFT may not use (13 atoms): 11 s on 4 vCPUs (AMD EPYC).", "r²SCAN+U single point, 11 runs (13 atoms): from 5 s (40 k-points, light settings) to 10 s (40 k-points, spin-polarised, light settings) on 4 vCPUs (AMD EPYC), summing to 93 s.", "r²SCAN+U single point, 20 runs (26 atoms, spin-polarised, light settings): from 4 s (24 k-points) to 7 s (20 k-points) on 16 vCPUs (AMD EPYC), summing to 1.9 min.", "r²SCAN+U relaxation, 5 runs (spin-polarised): from 9 s (13 atoms, 40 k-points, 7 steps) to 18 s (26 atoms, 72 k-points, 2 steps) on 16 vCPUs (AMD EPYC), summing to 63 s.", "r²SCAN+U single point with band energies, 3 runs (26 atoms, spin-polarised): from 8 s (12 k-points, bands at 11 k-points) to 39 s (72 k-points, bands at 76 k-points) on 16 vCPUs (AMD EPYC), summing to 72 s.", "r²SCAN+U+SOC single point with band energies (26 atoms, 12 k-points, bands at 11 k-points): 28 s on 16 vCPUs (AMD EPYC).", "Together these used 81 vCPU-minutes."]}}